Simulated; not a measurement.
{"formula": "PtN2", "space_group": "Pa-3", "property": "large polarons", "method": {"name": "r²SCAN, by Fröhlich's model and Feynman's solution of it, from the band masses, the Born charges and the vibrations at Γ", "program": "dft", "known_error": "In our tests on six simple semiconductors and halides, the electrons' coupling lay within 20% of the value that follows from measurements in five (listed by Devreese, arXiv:cond-mat/0004497) and was half of it in CuCl (whose measured phonon we took from memory), and holes, edges of d or f bands and compounds of Pb, Bi or Po weren't tested."}, "notes": ["Spin–orbit coupling is left out. Where an edge is made of the levels of Pt, other than s levels, it can change that carrier's mass severalfold, and the other values change with the mass.", "Masses are in electron masses, at the polar phonons' energy from each band edge, and α is the Fröhlich coupling. The model leaves out short-range forces, which can trap a carrier whatever its α.", "Here k is in the reciprocal vectors of the cell that is given.", "The remaining notes are on the crystal's structure and ground state.", "The gap in r²SCAN is typically 20 to 30% too narrow, by our tests."], "caution": "The crystal's structure or ground state is in some doubt; see the notes after the results.", "values": {"electron_frohlich_coupling": 0.056, "electron_polaron_binding_meV": 3.3, "electron_polaron_mass_m_e": 0.71, "hole_frohlich_coupling": 0.039, "hole_polaron_binding_meV": 2.3, "hole_polaron_mass_m_e": 0.35, "mean_longitudinal_polar_phonon_meV": 58}, "structure": {"cell": {"a": 4.82}, "sites": [["Pt", "4a", 0, 0, 0], ["N", "8c", 0.4151, 0.4151, 0.4151]], "relaxed_in": "r²SCAN", "starting_structure": "a calculated one from the Open Quantum Materials Database"}, "ground_state": {"method": "r²SCAN", "program": "dft", "energy_above_hull_meV_per_atom": 359, "magnetic_order": "none"}, "notes_on_the_results": {"notes": ["ε∞ is 17.76 and ε₀ is 19.2, and 1/ε∞ − 1/ε₀, as a mean over directions, is 0.00425. The longitudinal polar modes that screen most lie between 24 and 81 meV. One mean stands for them only roughly.", "Electrons, at a point near k = (0.39, 0.39, 0.39): the conductivity mass is 0.70, and α uses ⟨√m⟩² = 0.69. Summed over the polar modes, α is 0.06, and with a mean phonon of 58 meV the length √(ħ/2mω) is 9.7 Å. The polaron is bound by 3.3 meV, and its mass is 0.71. With the band's anisotropy, the coupling adds to the polaron's mass, to first order, as α = 0.06 would in a round band. By direction and band, the masses run from about 0.45 to 2.1 or more, so one mass stands for them only roughly. At 0.25 Å⁻¹ from this edge the band is still within 0.03 eV of it, where even the heaviest fitted mass would put it 0.11 eV away. So the band is flatter along that way than the model takes it to be, or has another valley there, and these carriers' values are rough.", "Holes, at M: the conductivity mass is 0.34, and α uses ⟨√m⟩² = 0.34, over 4 bands. Summed over the polar modes, α is 0.04, and with a mean phonon of 58 meV the length √(ħ/2mω) is 14.0 Å. The polaron is bound by 2.3 meV, and its mass is 0.35. With the band's anisotropy, the coupling adds to the polaron's mass, to first order, as α = 0.04 would in a round band. By direction and band, the masses run from about 0.089 to 1.1 or more, so one mass stands for them only roughly.", "Each band within 0.12 eV of an edge is calculated out to 0.4 Å⁻¹ from it, and interpolated smoothly between the calculated directions. The conductivity mass is from the carriers' mean squared speed in those bands, by Boltzmann's weights. Their kT is set to two fifths of the phonons' energy, so that a parabolic band's current would be carried at that energy.", "For the coupling and the range of masses, a band is taken as a parabola in each direction, which understates α and the polaron's mass where it flattens further out. Where it doesn't reach the phonons' energy, the parabola is fitted where it comes nearest to that, and is rough. In the coupling, a split-off band counts by its Boltzmann factor at 300 K, or is left out if it's over 0.04 eV away and flat in some direction. A polaron's mass is the conductivity mass times the factor that Feynman's whole solution gives for the ellipsoid that best fits its band.", "The remaining notes are on the crystal's structure and ground state.", "Learned potentials relaxed some other structures of this formula and put them higher, and DFT didn't calculate them, so one may still be lower."]}, "run_times": {"this_property": ["r²SCAN DFPT Γ-point phonons, permittivity and Born charges with their ground state (12 atoms, 128 k-points, 432-point k-mesh for the density and further k-points of its own for the field's response): 42 s on 4 vCPUs (AMD EPYC 9R45).", "r²SCAN single point with band energies, 4 runs (12 atoms, 5×5×5 k-mesh): from 8 s (bands at 1 k-point) to 22 s (bands at 134 k-points) on 4 vCPUs, summing to 67 s.", "Together these used 7.3 vCPU-minutes."]}}